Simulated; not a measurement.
{"formula": "VCrMn", "space_group": "P4mm", "property": "electric field gradients and quadrupole couplings", "method": {"name": "r²SCAN", "program": "dft", "known_error": "In our tests on 74 crystals, none a known magnet or with a U, 83 quadrupole couplings lay typically 10% from the measured ones, but small ones can be far off, and in four salts with nearly degenerate d orbitals Fe's Mössbauer splittings were mostly 1.6 to 3 times too large."}, "notes": ["The gradients are for atoms at rest. Vzz is the tensor's principal value of largest size. A coupling is the size of eQVzz/h, for the isotope's tabulated quadrupole moment Q (Stone, IAEA, INDC(NDS)-0833, 2021). A site's number counts its element's sites in the structure's order.", "The gradients are those of the magnetic state, whose order, uneven filling of the orbitals or slight distortion can give a site a gradient or an asymmetry that the structure's symmetry forbids. Where it makes a site's atoms differ, the largest is given. An NQR line leaves out the hyperfine field of that order, which would split it.", "The remaining notes are on the crystal's structure and ground state.", "r²SCAN puts the magnetic metals Cr, Fe and Co too low in energy beside many of their compounds, so one that has been made can seem unstable, most of all where that element is among its competing phases.", "r²SCAN can give a metal moments that are too large, or that the real one lacks, and can choose the wrong order.", "r²SCAN's large moments on V or Cr made several metals' volumes over 5% too large in our tests."], "structure": {"cell": {"a": 2.983, "c": 8.891}, "sites": [["V", "1a", 0, 0, 0], ["V", "1a", 0, 0, 0.3339], ["Cr", "1a", 0, 0, 0.6642], ["Cr", "1b", 0.5, 0.5, 0.4999], ["Mn", "1b", 0.5, 0.5, 0.1676], ["Mn", "1b", 0.5, 0.5, 0.8355]], "relaxed_in": "r²SCAN", "starting_structure": "a calculated one from the Alexandria database"}, "values": {"sites": {"V1": {"Vzz_1e21_V_per_m2": 0.84, "asymmetry": 0.0, "Vzz_axis": "along c", "isotope": "51V", "quadrupole_coupling_size_MHz": 1.06, "highest_NQR_line_MHz": 0.226}, "V2": {"Vzz_1e21_V_per_m2": 0.56, "asymmetry": 0.0, "Vzz_axis": "along c", "isotope": "51V", "quadrupole_coupling_size_MHz": 0.708, "highest_NQR_line_MHz": 0.152}, "Cr1": {"Vzz_1e21_V_per_m2": -1.36, "asymmetry": 0.0, "isotope": "53Cr", "quadrupole_coupling_size_MHz": 4.94, "highest_NQR_line_MHz": 2.47}, "Cr2": {"Vzz_1e21_V_per_m2": 1.62, "asymmetry": 0.0, "isotope": "53Cr", "quadrupole_coupling_size_MHz": 5.88, "highest_NQR_line_MHz": 2.94}, "Mn1": {"Vzz_1e21_V_per_m2": -1.01, "asymmetry": 0.0, "isotope": "55Mn", "quadrupole_coupling_size_MHz": 8.09, "highest_NQR_line_MHz": 2.43}, "Mn2": {"Vzz_1e21_V_per_m2": -0.54, "asymmetry": 0.0, "isotope": "55Mn", "quadrupole_coupling_size_MHz": 4.34, "highest_NQR_line_MHz": 1.3}}}, "ground_state": {"method": "r²SCAN", "program": "dft", "energy_above_hull_meV_per_atom": 27, "magnetic_order": "ferrimagnetic"}, "notes_on_the_results": {"notes": ["By Löwdin's projections, V1's d orbitals hold 3.95 electrons, and dxy + dx²−y² − (dxz + dyz)/2 − dz² is +0.01, with z along the axis of Vzz; V2's d orbitals hold 3.93 electrons, and dxy + dx²−y² − (dxz + dyz)/2 − dz² is −0.02, with z along the axis of Vzz. These counts move charge from anions to cations, so they compare only between sites with like neighbours, and to about 0.03 electron. A positive imbalance makes Vzz more positive, but uneven p orbitals, which aren't counted, often outweigh it.", "At Cr1, Cr2, Mn1 and Mn2, a coarser mesh of k-points may change the gradient by up to a quarter, or by 0.04 × 10²¹ V/m² where it is small."]}, "run_times": {"this_property": ["r²SCAN single point with electric field gradients, 2 runs (6 atoms, spin-polarised): 54 s (2,250 k-points) and 69 s (4,800 k-points) on 16 vCPUs (AMD EPYC).", "r²SCAN single point (6 atoms, 1,152 k-points, spin-polarised): 2.1 min on 4 vCPUs (AMD EPYC).", "Together these used 41 vCPU-minutes."]}}